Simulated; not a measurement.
{"formula": "EuI2", "space_group": "Pnma", "property": "lattice thermal conductivity", "of": {"temperature_K": 300}, "method": {"name": "the phonons' Boltzmann equation with three-phonon, four-phonon and isotope scattering but none by spins, and wave-like tunnelling between branches, on forces from r²SCAN+rVV10", "program": "The DFT code, phono3py 4.13 and FourPhonon 1.3, with our own scripts for the force constants", "known_error": "In our test of r²SCAN near 300 K on 44 crystals that are bonded in three dimensions, it lay typically 13% above single crystals' measured values and 50% above polycrystals', and one in ten was off by a factor of 2. None of those was a metal or a magnet, or held hydrogen."}, "notes": ["The conductivity is a mean over directions, for the perfect lattice as it is at 0 K, whether or not that survives to this temperature.", "The force constants were fitted to the forces in 118 randomly displaced supercells, with Born charges found by perturbation theory with PBEsol+U, on the crystal as relaxed in that.", "The strongest bonds set the cubic forces' share, which says little of a loosely held atom.", "The carriers' medians are weighted by the heat that each mode carries, and that of the free path needn't be the product of the other two. These medians follow whichever modes still carry the heat, so more scattering can raise them.", "Branches are counted from the lowest at each wavevector.", "The phonons' mesh has 675 wavevectors, and a listed mode's share of the heat is that of all its equivalent wavevectors together. The modes nearest Γ also stand for the longer waves that the mesh misses, so their shares, and those of the lowest frequencies, depend on the mesh.", "Tunnelling between branches is in the conductivity, and is left out of the shares of the heat and of the medians. Tunnelling isn't calculated again for any figure in grains, with one isotope or without four-phonon scattering.", "The grains' walls are taken to scatter every phonon.", "The heat capacity and the diffusivity too are the vibrations' alone.", "Wavevectors q are in the reciprocal axes of the conventional cell.", "The values leave out spin–orbit coupling.", "The remaining notes are on the crystal's structure and ground state.", "r²SCAN can make the volume of a compound of divalent Eu 5% too small.", "r²SCAN puts europium's filled 4f states too high, so the real gap may be much wider than r²SCAN's.", "With spin–orbit coupling a gap in r²SCAN+rVV10 is usually too narrow, so it needn't be nearer the real one than the gap without.", "r²SCAN+rVV10 can choose the wrong magnetic order, or give one to a crystal that really has none."], "values": {"conductivity_W_per_m_K": 0.96, "conductivity_by_axis_W_per_m_K": {"a": 0.82, "b": 0.99, "c": 1.1}, "isotopically_pure_conductivity_W_per_m_K": 0.96, "conductivity_in_100_nm_grains_W_per_m_K": 0.7, "lattice_thermal_diffusivity_mm2_per_s": 0.95, "isochoric_heat_capacity_MJ_per_m3_K": 1.01, "heat_carriers": {"median_free_path_nm": 22, "median_speed_km_per_s": 1.3, "median_lifetime_ps": 16, "percent_of_heat_capacity_that_carries_half_the_heat": 1.1}, "frequency_below_which_heat_is_carried_cm-1": {"50%": 22, "90%": 71}, "percent_of_heat_by_frequency_cm-1": {"0 to 10": 17, "10 to 20": 28, "20 to 30": 21, "30 to 40": 13, "40 to 50": 6, "50 to 60": 3, "60 to 70": 1, "70 to 80": 3, "80 to 90": 4, "over 90": 4}, "percent_of_heat_by_branch": {"1": 22, "2": 22, "3": 24, "4": 5, "5": 5, "6": 2, "7 to 36": 19}, "modes_that_carry_the_most_heat": [{"branch": 3, "at": "q = (0, 0, 1/9)", "equivalent_wavevectors": 2, "frequency_cm-1": 13, "speed_km_per_s": 2.8, "lifetime_ps": 110, "percent_of_heat": 4.0}, {"branch": 3, "at": "q = (0, 1/15, 0)", "equivalent_wavevectors": 2, "frequency_cm-1": 10, "speed_km_per_s": 2.1, "lifetime_ps": 130, "percent_of_heat": 2.9}, {"branch": 1, "at": "q = (0, 1/15, 1/9)", "equivalent_wavevectors": 4, "frequency_cm-1": 9, "speed_km_per_s": 1.3, "lifetime_ps": 170, "percent_of_heat": 2.7}, {"branch": 2, "at": "q = (0, 1/15, 0)", "equivalent_wavevectors": 2, "frequency_cm-1": 7, "speed_km_per_s": 1.6, "lifetime_ps": 180, "percent_of_heat": 2.1}, {"branch": 3, "at": "q = (0, 1/15, 1/9)", "equivalent_wavevectors": 4, "frequency_cm-1": 15, "speed_km_per_s": 2.5, "lifetime_ps": 39, "percent_of_heat": 2.1}, {"branch": 2, "at": "q = (1/5, 1/15, 1/9)", "equivalent_wavevectors": 8, "frequency_cm-1": 13, "speed_km_per_s": 1.6, "lifetime_ps": 50, "percent_of_heat": 2.0}, {"branch": 2, "at": "q = (1/5, 0, 0)", "equivalent_wavevectors": 2, "frequency_cm-1": 9, "speed_km_per_s": 1.5, "lifetime_ps": 140, "percent_of_heat": 2.0}, {"branch": 3, "at": "q = (1/5, 1/15, 1/9)", "equivalent_wavevectors": 8, "frequency_cm-1": 21, "speed_km_per_s": 2.4, "lifetime_ps": 18, "percent_of_heat": 1.7}], "heat_capacity_weighted_anharmonic_linewidth_percent_of_frequency": 2.8, "cubic_forces_at_classical_thermal_displacements_percent_of_harmonic": 25, "four_phonon_percent_of_heat_carrying_phonons_scattering": 8, "tunnelling_percent_of_conductivity": 9}, "structure": {"cell": {"a": 12.215, "b": 4.789, "c": 8.337}, "sites": [["Eu", "4c", 0.1729, 0.25, 0.129], ["I", "4c", 0.3815, 0.25, 0.8815], ["I", "4c", 0.3938, 0.25, 0.3712]], "relaxed_in": "r²SCAN+rVV10", "starting_structure": "a measured one from the Crystallography Open Database"}, "ground_state": {"method": "r²SCAN+rVV10", "program": "dft", "energy_above_hull_meV_per_atom": 0, "magnetic_order": "ferromagnetic"}, "notes_on_the_results": {"notes": ["The forces are those of its ferromagnetic order at 0 K. Heat that the spins carry is left out, and so is their scattering of phonons. In our test at 300 K, MnF₂, MnO and MnTe, and NiO and Fe₂O₃ with a U, came out at 0.7 to 1.4 times their measured conductivities, but Cr₂O₃ at 3.4 times.", "The conductivity would be 8% higher without four-phonon scattering, and 1% lower in the relaxation-time approximation.", "Our own correction for the longest sound waves, which phono3py's mesh samples poorly, gives 11% of the conductivity.", "A separate calculation of its harmonic spectrum, by frozen waves, found no imaginary mode at its own wavevectors."]}, "run_times": {"this_property": ["Drawing of randomly displaced supercells: 2 s on 4 vCPUs (Intel Xeon).", "r²SCAN+rVV10 single point, 122 runs (spin-polarised): from 2.5 min (48 atoms, 4 k-points) to 23 min (60 atoms, 8 k-points) on 16 vCPUs, summing to 14 h.", "PBEsol+U single point (12 atoms, 24 k-points, spin-polarised): 36 s on 4 vCPUs (Intel Xeon).", "PBEsol+U relaxation (12 atoms, 24 k-points, spin-polarised, 6 steps): 3.5 min on 4 vCPUs (AMD EPYC).", "PBEsol+U relaxation (12 atoms, 96 k-points, spin-polarised, 2 steps): 60 s on 16 vCPUs (Intel Xeon).", "PBEsol+U single point with band energies (12 atoms, 96 k-points, bands at 54 k-points, spin-polarised): 50 s on 16 vCPUs (Intel Xeon).", "PBEsol+U single point with band energies (12 atoms, 96 k-points, bands at 4 k-points, spin-polarised): 59 s on 4 vCPUs (AMD EPYC).", "PBEsol+U DFPT permittivity and Born charges with their ground state (12 atoms, 24 k-points, 240-point k-mesh for the field's response in a reduced basis, spin-polarised): 7.5 min on 16 vCPUs (AMD EPYC).", "phono3py and FourPhonon, phonon Boltzmann transport with three-phonon scattering and randomly sampled four-phonon processes, after a fit of force constants to given forces (12 atoms, 675 three-phonon q-points): 3.1 min on 16 vCPUs (AMD EPYC).", "Together these used 232 vCPU-hours."]}}